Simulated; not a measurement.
{"formula": "Ni3Cu2Ga", "space_group": "Cmmm", "property": "relaxed structure and formation energy", "method": {"name": "r²SCAN", "program": "dft", "known_error": "On alloys and other crystals with few anions or none in our tests, it missed measured formation enthalpies by 0.05 eV per atom and volumes by 1.5% on average. Its competing phases and elements may have used any of our builds. Put on one zero, their energies agreed within 0.13 meV per atom in nine of ten, but about one magnetic run in fifty ended in another state."}, "notes": ["A learned potential took the relaxation's first steps, and DFT finished it. No distortion of lower symmetry was looked for, except any that an order of spins or orbitals brings, so the crystal may be unstable against one.", "The hull is built from a list of measured and predicted phases of these elements, in the same method. Most of those were relaxed by a learned potential and then loosely by DFT, which in a few left the potential's cell as it was.", "In our tests the cohesive energies of 22 transition metals missed by 0.4 eV per atom on average, and a compound carries its elements' errors in proportion.", "The states at the Fermi level are averaged over about 0.1 eV.", "A label such as Ni1 counts that element's sites, in the structure's order.", "The formation energy is relative to ferromagnetic fcc Ni, fcc Cu and α-Ga.", "Our list of phases has no other structure of this formula, so none was compared."], "values": {"formation_energy_eV_per_atom": -0.143, "energy_above_hull_meV_per_atom": 43, "cohesive_energy_eV_per_atom": 4.24, "band_gap_eV": 0.0, "states_at_fermi_level_per_eV_per_atom": 0.53, "unenhanced_sommerfeld_coefficient_mJ_per_K2_per_mol_of_atoms": 1.25, "density_g_per_cm3": 9.24, "volume_Å3_per_atom": 11.17, "magnetic_order": "none", "dimensions_of_bonding": 3, "is_polar": false, "nearest_neighbours_Å": {"Ni–Cu": 2.45, "Ni–Ga": 2.46}, "neighbours": {"Ni1": "4 Ga at 2.48 Å, 4 Cu at 2.49 Å and 4 Ni at 2.58 Å [cuboctahedron]", "Ni2": "6 Cu (2 at 2.45 and 4 at 2.48 Å), 2 Ga at 2.46 Å and 4 Ni (2 at 2.58 and 2 at 2.60 Å) [cuboctahedron]", "Cu": "8 Ni (2 at 2.45, 4 at 2.48 and 2 at 2.49 Å), 2 Cu at 2.54 Å and 2 Ga at 2.61 Å [cuboctahedron]", "Ga": "8 Ni (4 at 2.46 and 4 at 2.48 Å) and 4 Cu at 2.61 Å [cuboctahedron]"}, "shortest_distances_of_other_pairs_Å": {"Ga–Ga": 3.34}, "lowest_mixture_of_other_formulas": [{"formula": "Ni3Ga", "space_group": "Pm-3m", "share_of_atoms": 0.667, "formation_energy_eV_per_atom": -0.278, "structure_is_from": "the Materials Project"}, {"formula": "Cu", "share_of_atoms": 0.333}], "energy_above_that_mixture_meV_per_atom": 43}, "structure": {"cell": {"a": 3.677, "b": 10.915, "c": 3.339}, "sites": [["Ni", "2a", 0, 0, 0], ["Ni", "4i", 0, 0.334, 0], ["Cu", "4j", 0, 0.1695, 0.5], ["Ga", "2c", 0.5, 0, 0.5]], "relaxed_in": "r²SCAN", "before_relaxation": {"source": "a calculated one from the Alexandria database", "space_group": "Cmmm", "cell": {"a": 3.729, "b": 11.087, "c": 3.374}, "sites": [["Ni", "2a", 0, 0, 0], ["Ni", "4i", 0, 0.334, 0], ["Cu", "4j", 0, 0.1695, 0.5], ["Ga", "2c", 0.5, 0, 0.5]]}}, "notes_on_the_results": {"notes": ["The relaxed crystal is itself among the listed phases, one from Alexandria.", "No lower state came from starting with parallel or opposed spins."]}, "run_times": {"relaxation_and_ground_state": ["The learned potential PET-OMat, first guess at the structure, which DFT may not use (6 atoms): 9 s on 4 vCPUs (Intel Xeon).", "r²SCAN single point, 13 runs: from 5 s (6 atoms, 480 k-points, light settings) to 75 s (12 atoms, 240 k-points, spin-polarised, light settings) on 4 vCPUs, summing to 4.8 min.", "r²SCAN relaxation, 2 runs (6 atoms, 6 steps): 29 s (1,350 k-points) and 47 s (576 k-points) on 4 vCPUs.", "r²SCAN single point with band energies (6 atoms, 648 k-points, bands at 496 k-points): 68 s on 4 vCPUs (AMD EPYC 7R43).", "Together these used 29 vCPU-minutes."]}}